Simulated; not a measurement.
{"material": "amorphous SiO₂/largely crystalline HfO₂ with an oxide layer of 75% W and 25% Y", "family": "dipole layers between amorphous silica and largely crystalline hafnia", "design": {"dopant": "Y", "codopant": "W", "share": 75}, "added_cations_1e14_per_cm2": {"W": 5.44, "Y": 1.81}, "method": "Learned potentials made this structure. NEP89 quenched the two films, and PET-MAD relaxed them, and then, with every mass set to 25 u, melted the middle of the stack at 5000 K, held it at 3200 K for 4.5 ps, cooled it to 1400 K in 9 ps and then to 100 K, and relaxed it. r²SCAN at 500 eV (PAW, Γ point, dipole correction) then relaxed it for up to 12 steps, towards 0.12 eV/Å. Atoms tagged 0 stayed where the potentials put them, and those tagged 2 moved as one body. The undoped stacks' and crystalline oxides' values were calculated beforehand in the DFT code, with the same PAW files. A threshold shift is the vacuum step of a blank, which is the same stack with a layer of HfO₂, less this stack's.", "check_against_measurements": "This method missed its check: for six elements, differences between mean shifts were 0.32 V off, where 0.25 was allowed and predicting no change gives 0.44. That supports a large change's direction, and not its size. The other quantities are unchecked. No measured shift was compared for W. Measured with Y alone, in other stacks: −0.14 V for 0.1 nm of its oxide, and −0.22 V for 0.7 nm (Zheng et al., IEEE Transactions on Electron Devices, 2022).", "limits": "There is no silicon channel, gate metal or fixed charge, and the layer was put at the interface by hand. The potentials have no explicit long-range electrostatics. PET-MAD's energies favour large dipoles more than r²SCAN's do, so it probably exaggerates differences between layers. The slab's free faces can set its gap. The melt's height is fixed by an assumed volume for each oxide, which the added thickness mostly repeats.", "note": "This is one small glass. Its step scatters from glass to glass by 0.6 to 1.2 V, depending on the layer, so only the mean of many is a prediction. A state's shares are as the DFT code divides it among the atoms, and another division would give other shares.", "zero_of_the_shifts": "The blank only adds HfO₂ to HfO₂, which should shift nothing, yet its vacuum step lies 0.26 ± 0.05 V from that of the stack with no layer, for an unknown cause. So the zero of these shifts is unsure by about that much, and those from the blank were mostly more negative than the measured ones. This layer's mean shift is negative from the blank and positive from the stack with no layer, so the calculation doesn't show which way it moves a threshold.", "threshold_shift_of_all_cells_V": {"mean": -0.235, "standard_error": 0.076, "cells": 127, "mean_from_the_stack_with_no_layer": 0.027}, "r2SCAN": {"vacuum_step_hafnia_less_silica_eV": -0.637, "slab_gap_eV": 2.971, "highest_filled_state_shares": {"O": 0.96, "Si": 0.0, "Hf": 0.04, "W": 0.0, "Y": 0.0}, "lowest_empty_state_shares": {"O": 0.4, "Si": 0.0, "Hf": 0.01, "W": 0.57, "Y": 0.02}, "threshold_shift_V": -0.629, "largest_force_left_eV_per_angstrom": 3.627, "dopants": {"W": {"effective_coordination_number": 4.24, "oxygen_bond_angstrom": 1.811, "share_of_its_oxygens_on_Si": 0.28, "share_of_its_oxygens_on_Hf": 0.36}, "Y": {"effective_coordination_number": 5.42, "oxygen_bond_angstrom": 2.296, "share_of_its_oxygens_on_Si": 0.08, "share_of_its_oxygens_on_Hf": 0.46}}, "Si_O_Si_bridges": 44, "oxygens_on_one_Si": 8, "O_O_bonds": 0}, "structure_from_the_learned_potentials": {"cell_angstrom": [10.5, 10.5, 30.0], "elements": "O O Si O O O O O O Si Si O Si Si Si O O O Si O O O Si O O O Si Si O O Si O O O Si O Si O O Si O O O O O Si O Si O Si Si O O Si Si Si O O O O O Si O O O O Si Si O O O O Hf O O Hf Hf O O Hf O O O Hf O O O O O O O O O Hf O O O Hf Hf O O Hf O Hf O O Hf O Hf O Hf O O O Hf O Hf Hf O O O O O Hf Hf O Hf Hf Hf Hf O O O O O O Hf O O O O Hf O O O W O W O O O O O O O Y O W Y O O O W O O O O O O O O W W", "tags": "01111011100000101111101111100001011011100010001001100011011011101101010121122121111122211211222211222111122221212111122222112112111111221122222211111111111111111111111111111", "positions_angstrom": [[4.499, 5.243, 7.883], [1.83, 2.585, 9.676], [3.946, 4.218, 11.919], [9.231, 2.825, 14.247], [2.033, 7.831, 10.63], [5.368, 9.921, 7.713], [3.387, 5.69, 12.444], [8.162, 2.173, 11.105], [3.565, 5.75, 15.178], [0.792, 3.009, 8.534], [7.914, 2.068, 6.259], [8.447, 5.785, 8.392], [2.76, 0.124, 5.519], [0.438, 2.083, 5.749], [9.038, 6.111, 9.834], [2.792, 8.955, 5.105], [0.094, 6.394, 9.579], [8.373, 7.443, 10.476], [9.264, 3.277, 10.709], [8.757, 4.818, 10.842], [7.831, 10.005, 10.858], [0.823, 3.657, 5.364], [3.583, 8.244, 10.532], [6.128, 1.117, 9.723], [6.245, 0.918, 12.382], [4.901, 4.09, 13.27], [1.533, 2.441, 11.258], [3.788, 9.513, 7.906], [1.086, 4.467, 7.815], [6.609, 2.054, 5.254], [2.963, 7.455, 5.936], [4.499, 7.03, 9.926], [4.731, 3.863, 5.629], [2.804, 3.066, 12.002], [4.052, 5.528, 9.437], [4.02, 1.155, 5.1], [1.352, 6.368, 10.602], [10.255, 9.21, 11.322], [4.029, 8.67, 12.038], [8.201, 5.135, 6.935], [9.337, 1.757, 5.506], [6.716, 5.608, 6.366], [1.307, 0.884, 11.595], [8.079, 3.522, 6.963], [2.84, 0.066, 7.138], [6.01, 0.874, 8.129], [4.673, 4.382, 10.466], [5.057, 2.26, 5.786], [9.622, 5.495, 6.165], [7.091, 0.935, 11.012], [3.335, 9.238, 13.393], [3.342, 8.028, 7.413], [1.396, 0.926, 5.058], [5.08, 5.308, 6.354], [0.617, 10.127, 12.31], [4.32, 5.564, 13.807], [7.493, 1.018, 7.45], [1.739, 9.411, 13.186], [0.729, 5.963, 12.02], [1.676, 6.366, 5.953], [2.467, 5.417, 9.844], [5.734, 0.225, 13.762], [9.816, 3.025, 9.223], [4.261, 6.503, 5.556], [3.625, 9.52, 9.529], [5.517, 6.688, 13.653], [0.707, 5.04, 6.302], [8.692, 8.745, 11.375], [0.707, 1.94, 7.331], [0.104, 3.166, 11.694], [5.08, 1.998, 7.399], [4.099, 0.123, 13.732], [9.105, 4.694, 23.402], [3.92, 7.729, 19.358], [1.697, 6.466, 16.881], [3.853, 2.107, 24.508], [7.353, 2.108, 24.51], [9.016, 2.134, 20.724], [5.602, 6.056, 24.883], [6.774, 6.19, 17.469], [3.875, 10.21, 19.35], [10.258, 6.766, 15.274], [9.057, 4.981, 21.223], [5.563, 8.961, 19.62], [0.349, 8.83, 23.126], [9.106, 3.252, 24.932], [3.853, 8.829, 23.124], [9.923, 3.701, 16.912], [8.051, 5.943, 13.62], [3.857, 6.108, 22.924], [0.768, 1.461, 15.78], [3.409, 8.283, 14.705], [7.347, 8.828, 23.125], [9.098, 9.942, 23.41], [7.351, 6.11, 22.924], [9.099, 0.808, 24.882], [0.447, 7.565, 18.916], [0.338, 6.29, 20.776], [5.601, 9.946, 23.413], [7.358, 3.579, 23.116], [2.102, 3.249, 24.926], [0.385, 1.089, 20.744], [5.582, 10.25, 21.281], [2.093, 3.66, 19.686], [2.068, 2.233, 21.18], [0.354, 6.11, 22.923], [5.606, 4.696, 23.401], [5.602, 0.811, 24.889], [0.35, 7.353, 24.513], [9.223, 10.145, 21.274], [3.852, 7.354, 24.512], [5.59, 5.009, 21.31], [9.097, 8.498, 24.937], [5.669, 7.547, 21.116], [5.322, 3.596, 18.842], [2.124, 4.977, 21.295], [7.258, 6.208, 20.807], [0.352, 2.106, 24.506], [2.101, 6.054, 24.879], [3.856, 3.578, 23.114], [2.101, 0.807, 24.88], [0.349, 0.859, 22.923], [6.998, 7.501, 18.982], [7.393, 0.989, 20.856], [7.348, 7.353, 24.514], [2.143, 10.208, 21.215], [9.215, 8.997, 19.496], [2.101, 9.941, 23.408], [2.212, 8.926, 19.528], [3.911, 6.308, 20.827], [2.608, 8.779, 17.283], [3.668, 2.448, 19.302], [6.188, 1.183, 14.984], [2.022, 7.485, 20.954], [3.859, 0.859, 22.925], [2.101, 8.497, 24.935], [3.857, 1.114, 20.784], [1.221, 4.136, 14.831], [7.349, 0.859, 22.926], [0.354, 3.579, 23.112], [5.598, 8.5, 24.942], [2.105, 4.693, 23.401], [9.102, 6.056, 24.881], [5.604, 3.254, 24.927], [8.462, 0.656, 15.935], [10.286, 7.068, 17.066], [4.864, 7.178, 17.009], [1.017, 3.279, 16.354], [7.136, 4.88, 19.2], [7.476, 2.081, 18.002], [9.994, 0.17, 13.43], [7.318, 7.362, 15.765], [5.967, 10.068, 17.456], [7.464, 10.027, 19.465], [9.07, 7.458, 20.736], [10.149, 5.221, 13.61], [0.411, 10.098, 19.312], [9.673, 1.26, 14.854], [9.164, 3.698, 19.212], [2.31, 3.709, 17.426], [9.499, 8.654, 17.202], [0.548, 2.372, 19.121], [7.137, 7.438, 14.017], [6.293, 9.219, 13.98], [8.392, 8.37, 12.917], [5.884, 2.199, 20.373], [8.94, 5.986, 17.539], [5.79, 4.594, 17.117], [4.966, 2.113, 17.238], [3.868, 4.948, 19.31], [0.471, 4.961, 19.315], [3.237, 7.395, 16.34], [6.385, 1.161, 16.878]]}, "structure_after_r2SCAN": {"cell_angstrom": [10.5, 10.5, 30.0], "elements": "O O Si O O O O O O Si Si O Si Si Si O O O Si O O O Si O O O Si Si O O Si O O O Si O Si O O Si O O O O O Si O Si O Si Si O O Si Si Si O O O O O Si O O O O Si Si O O O O Hf O O Hf Hf O O Hf O O O Hf O O O O O O O O O Hf O O O Hf Hf O O Hf O Hf O O Hf O Hf O Hf O O O Hf O Hf Hf O O O O O Hf Hf O Hf Hf Hf Hf O O O O O O Hf O O O O Hf O O O W O W O O O O O O O Y O W Y O O O W O O O O O O O O W W", "tags": "01111011100000101111101111100001011011100010001001100011011011101101010121122121111122211211222211222111122221212111122222112112111111221122222211111111111111111111111111111", "positions_angstrom": [[4.499, 5.243, 7.883], [1.883, 2.601, 9.628], [4.106, 4.318, 11.949], [9.326, 2.967, 14.286], [2.136, 7.803, 10.645], [5.368, 9.921, 7.713], [3.667, 5.812, 12.531], [8.19, 2.273, 11.112], [4.032, 5.855, 15.272], [0.792, 3.009, 8.534], [7.914, 2.068, 6.259], [8.447, 5.785, 8.392], [2.76, 0.124, 5.519], [0.438, 2.083, 5.749], [9.126, 6.147, 9.803], [2.792, 8.955, 5.105], [0.194, 6.375, 9.578], [8.566, 7.561, 10.375], [9.325, 3.337, 10.718], [8.815, 4.874, 10.794], [8.076, 10.149, 10.518], [0.823, 3.657, 5.364], [3.666, 8.254, 10.507], [6.148, 1.183, 9.7], [6.398, 0.77, 12.256], [5.095, 4.092, 13.259], [1.663, 2.528, 11.231], [3.788, 9.513, 7.906], [1.086, 4.467, 7.815], [6.609, 2.054, 5.254], [2.963, 7.455, 5.936], [4.584, 7.068, 9.862], [4.731, 3.863, 5.629], [2.907, 3.23, 11.951], [4.139, 5.548, 9.447], [4.02, 1.155, 5.1], [1.45, 6.344, 10.611], [10.452, 9.388, 11.268], [4.217, 8.713, 11.953], [8.201, 5.135, 6.935], [9.337, 1.757, 5.506], [6.716, 5.608, 6.366], [1.606, 0.975, 11.636], [8.079, 3.522, 6.963], [2.84, 0.066, 7.138], [6.01, 0.874, 8.129], [4.825, 4.466, 10.484], [5.057, 2.26, 5.786], [9.622, 5.495, 6.165], [7.215, 0.981, 10.905], [3.52, 9.306, 13.287], [3.342, 8.028, 7.413], [1.396, 0.926, 5.058], [5.08, 5.308, 6.354], [0.832, 10.243, 12.307], [4.673, 5.6, 13.85], [7.493, 1.018, 7.45], [1.919, 9.403, 13.113], [0.912, 5.874, 12.031], [1.676, 6.366, 5.953], [2.568, 5.403, 9.859], [5.884, 0.241, 13.683], [9.831, 3.033, 9.22], [4.261, 6.503, 5.556], [3.619, 9.54, 9.515], [5.941, 6.623, 13.659], [0.707, 5.04, 6.302], [8.893, 8.923, 11.184], [0.707, 1.94, 7.331], [0.193, 3.17, 11.642], [5.08, 1.998, 7.399], [4.246, 0.2, 13.655], [9.585, 5.159, 23.223], [4.413, 8.134, 19.183], [2.176, 6.728, 16.871], [4.334, 2.572, 24.329], [7.834, 2.573, 24.331], [9.579, 2.558, 20.375], [6.083, 6.521, 24.704], [7.255, 6.642, 17.328], [4.289, 10.615, 19.164], [10.765, 6.911, 15.214], [9.516, 5.413, 21.018], [6.039, 9.418, 19.434], [0.83, 9.296, 22.947], [9.586, 3.717, 24.753], [4.333, 9.295, 22.944], [10.469, 4.382, 16.65], [8.567, 6.224, 13.472], [4.338, 6.573, 22.745], [0.795, 1.562, 15.977], [3.665, 8.32, 14.567], [7.828, 9.294, 22.946], [9.578, 10.408, 23.23], [7.832, 6.575, 22.745], [9.579, 1.273, 24.703], [0.902, 7.918, 18.801], [0.814, 6.675, 20.606], [6.081, 10.411, 23.233], [7.838, 4.045, 22.937], [2.583, 3.714, 24.747], [0.817, 1.459, 20.508], [6.041, 10.803, 21.064], [2.632, 4.123, 19.419], [2.397, 2.678, 20.864], [0.834, 6.575, 22.744], [6.086, 5.161, 23.222], [6.082, 1.276, 24.71], [0.83, 7.818, 24.333], [9.717, 10.587, 21.08], [4.332, 7.819, 24.333], [6.061, 5.468, 21.133], [9.578, 8.963, 24.758], [6.149, 8.025, 20.964], [5.834, 4.038, 18.579], [2.645, 5.41, 21.082], [7.731, 6.669, 20.648], [0.832, 2.572, 24.327], [2.581, 6.519, 24.7], [4.336, 4.043, 22.935], [2.582, 1.272, 24.7], [0.83, 1.324, 22.744], [7.522, 7.972, 18.851], [7.92, 1.425, 20.669], [7.828, 7.819, 24.334], [2.594, 10.646, 21.025], [9.657, 9.372, 19.323], [2.581, 10.406, 23.228], [2.672, 9.289, 19.328], [4.397, 6.732, 20.648], [3.069, 9.039, 17.128], [4.257, 2.896, 19.281], [6.368, 1.313, 14.784], [2.497, 7.917, 20.786], [4.339, 1.324, 22.746], [2.581, 8.962, 24.756], [4.219, 1.456, 20.62], [1.666, 3.733, 14.719], [7.829, 1.325, 22.747], [0.834, 4.044, 22.933], [6.079, 8.966, 24.762], [2.585, 5.158, 23.222], [9.582, 6.521, 24.702], [6.084, 3.719, 24.748], [8.64, 0.588, 15.66], [10.792, 7.382, 16.957], [5.387, 7.547, 16.847], [1.45, 3.391, 16.522], [7.557, 5.354, 19.032], [8.142, 2.354, 17.379], [10.309, 0.367, 13.42], [7.892, 7.642, 15.602], [6.38, 10.405, 17.391], [7.958, 10.463, 19.305], [9.561, 7.896, 20.617], [10.578, 5.163, 13.828], [0.866, 10.461, 19.108], [9.899, 1.416, 14.853], [9.543, 4.195, 18.92], [2.832, 4.083, 17.259], [10.093, 8.985, 16.975], [1.072, 2.685, 18.569], [7.484, 7.572, 13.891], [6.378, 9.238, 13.987], [8.452, 8.691, 12.716], [6.736, 2.758, 19.906], [9.388, 6.442, 17.565], [6.42, 4.98, 16.858], [5.5, 2.505, 17.113], [4.362, 5.403, 19.073], [0.935, 5.3, 19.155], [3.698, 7.603, 16.267], [6.8, 1.435, 16.628]]}, "run_times": ["melt and quench of 2 cells with the learned potential PET-MAD, 64 runs (173 atoms): 2,105 to 6,368 s each on 4 vCPUs (AMD EPYC, Intel Xeon).", "r²SCAN relaxation, 128 runs (173 atoms): 142 to 796 s each on 16 vCPUs (AMD EPYC, Intel Xeon).", "HSE06 single point, 4 runs (173 atoms): 520 to 941 s each on 16 vCPUs (AMD EPYC, Intel Xeon)."]}